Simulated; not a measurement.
{"formula": "Na3Pm2TmSe6", "space_group": "C2/m", "property": "refractive index and optical absorption", "method": {"name": "r²SCAN+rVV10 by independent particles, moved to HSE06's gap, without excitons, local fields, phonons or spin–orbit coupling", "program": "our DFT code", "known_error": "We have no test with 4f electrons held in the core, and in our tests on 54 other crystals with direct gaps over 1.2 eV, it missed the refractive index measured below the gap by 3% on average."}, "notes": ["The 4f electrons of Pm and Tm are held in the core, so every transition from or to them is missing, and the real crystal can absorb light below these onsets.", "The onsets share the error of HSE06's gap. In our tests on six semiconductors with 4f electrons in the core, HSE06's gap was narrower than the measured one, mostly an edge of absorption, by 0.35 eV on average and by up to 0.6.", "Coordinates of k are in the reciprocal axes of the conventional cell.", "The remaining notes are on the crystal's structure and ground state.", "Pm and Tm are calculated as trivalent, with their 4f electrons held in the core, so those moments and levels are left out. Their PAW files are pslibrary's, regenerated with an added f projector that was set by agreement with VASP.", "Tm's empty 4f level may really lie below the conduction band, and narrow the gap.", "The gap in r²SCAN+rVV10 is usually too narrow, unless a real 4f level lies inside it."], "structure": {"cell": {"a": 7.209, "b": 12.487, "c": 7.281, "beta": 109.3}, "sites": [["Na", "2a", 0, 0, 0], ["Na", "4g", 0, 0.3317, 0], ["Pm", "4h", 0, 0.1664, 0.5], ["Tm", "2d", 0, 0.5, 0.5], ["Se", "4i", 0.2552, 0, 0.7353], ["Se", "8j", 0.2403, 0.3382, 0.7358]], "relaxed_in": "r²SCAN+rVV10", "starting_structure": "a calculated one from the Alexandria database"}, "values": {"refractive_index_at_long_wavelengths": 2.38, "electronic_permittivity": 5.67, "refractive_index_at_589_nm": 2.55, "refractive_index_at_589_nm_by_polarisation": {"perpendicular to the ab plane": 2.42, "along b": 2.61, "along a": 2.61}, "birefringence_at_long_wavelengths": 0.138, "birefringence_at_589_nm": 0.188, "abbe_number": 10, "onset_of_direct_absorption_at_1_per_μm_eV": 3.42, "onset_above_band_gap_eV": 0.85, "onset_of_direct_absorption_at_10_per_μm_eV": 3.51, "direct_absorption_at_589_nm_per_μm": 0, "efficiency_of_an_ideal_solar_cell_0.5_μm_thick_by_direct_absorption_percent": 1.4}, "ground_state": {"method": "r²SCAN+rVV10", "program": "our DFT code", "energy_above_hull_meV_per_atom": 4, "magnetic_order_without_4f_moments": "none"}, "notes_on_the_results": {"notes": ["Every transition is moved up by 0.49 eV, which makes the least direct gap 3.01 eV, as in HSE06. The band gap in HSE06 is 2.57 eV, and without phonons nothing is absorbed between the two.", "The transition across r²SCAN+rVV10's least direct gap, at the zone-boundary point k = (0.5, 0.5, −0.5), is forbidden or nearly so: its Kane energy 2|p|²/m is under 0.01 eV. The first transition at that point whose mean Kane energy is 1 eV or more lies 0.44 eV higher.", "Direct absorption that is under 1 per μm, but can still matter in a thick piece, begins at the least direct gap of 3.01 eV.", "The polarisations' onsets lie close together: their spread, from where one reaches 1 per μm to where all do, is 0.04 eV.", "Up to 10 eV, the mean ε₂, smoothed by 0.1 eV, has peaks of 11 at 3.9 eV and 10 at 6.5 eV.", "Sunlight (AM1.5G) offers 5.4 mA/cm² above the band gap of 2.57 eV, of which a film 500 nm thick on a mirror, with no reflection at its front, absorbs 0.7 by direct transitions. With only the radiative loss of a perfect absorber with that gap, a film's efficiency would be 1.4%. With so indirect a gap a real film also absorbs with a phonon's help, as silicon does, and could be far more efficient."]}, "run_times": {"this_property": ["Our DFT code, HSE06 single point with band energies (12 atoms, 36 k-points, bands at 4 k-points): 2.4 min on 16 vCPUs (Intel Xeon).", "Our DFT code, r²SCAN+rVV10 single point with independent-particle optics (12 atoms, 4×4×4 k-mesh, 150 bands, k·p interpolation between the k-points): 2.0 min on 4 vCPUs (Intel Xeon).", "Our DFT code, r²SCAN+rVV10 single point with independent-particle optics (12 atoms, 4×4×4 k-mesh, 1 k-point for the optics, 40 empty bands): 63 s on 4 vCPUs (Intel Xeon).", "Together these used 51 vCPU-minutes."]}}